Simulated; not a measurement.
{"formula": "La2Co3NiP4", "space_group": "P-4m2", "property": "magnetic moments under pressure", "method": {"name": "r²SCAN, from cells of slightly less and more volume with the shape and atoms relaxed, at 0 K", "program": "dft", "known_error": "In our tests of r²SCAN on three strongly magnetic metals, the net moment's fall with pressure was within 12% of the measured one in two of them, but three times too small in YFe₂, and in 29 crystals whose d ln m/d ln V was 1 or more, another meta-GGA found no magnetic order in half, and typically differed by a factor of two in the rest."}, "notes": ["The remaining notes are on the crystal's structure and ground state.", "r²SCAN puts the magnetic metals Cr, Fe and Co too low in energy beside many of their compounds, so one that has been made can seem unstable, most of all where that element is among its competing phases.", "r²SCAN can give a metal moments that are too large, or that the real one lacks, and can choose the wrong order."], "structure": {"cell": {"a": 4.047, "c": 9.265}, "sites": [["La", "2g", 0, 0.5, 0.2547], ["Co", "1a", 0, 0, 0], ["Co", "2g", 0, 0.5, 0.6071], ["Ni", "1b", 0.5, 0.5, 0], ["P", "1c", 0.5, 0.5, 0.5], ["P", "1d", 0, 0, 0.5], ["P", "2g", 0, 0.5, 0.8666]], "relaxed_in": "r²SCAN", "starting_structure": "a calculated one from the Alexandria database"}, "values": {"log_moment_slope_with_log_volume": 1.39, "hydrostatic_bulk_modulus_GPa": 143}, "ground_state": {"method": "r²SCAN", "program": "dft", "energy_above_hull_meV_per_atom": 44, "magnetic_order": "antiferromagnetic"}, "notes_on_the_results": {"notes": ["With 2% less and more volume (steps of 0.02 in ln V), and the shape and atoms relaxed, in the same magnetic order, the pressure changes by +3.00 and −2.72 GPa, which is a bulk modulus of 143 GPa. Each 1% of volume changes a by 0.33% and c by 0.34%.", "The integral of the spin density's size, which is 0.22 μB per atom, changes by −2.76% when squeezed and by +2.80% when stretched, so d ln m/d ln V is 1.39."]}, "run_times": {"this_property": ["r²SCAN relaxation in a fixed cell, 5 runs (20 atoms, 288 k-points, spin-polarised): from 47 s (2 steps) to 72 s (4 steps) on 16 vCPUs (AMD EPYC), summing to 4.8 min."]}}